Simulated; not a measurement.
{"formula": "SrAgRu2O8", "space_group": "C2/m", "property": "magnetic ordering temperature, exchange couplings and magnons", "method": {"name": "r²SCAN linear response, with a classical Monte Carlo", "program": "The DFT code and UppASD 6.0.2"}, "notes": ["These values belong to the calculated collinear order, which may well not be the real one, and another order would have others.", "The spins are turned slightly, with all the electrons free to relax, and the energy is mapped on E = −Σ J e·e over pairs of unit vectors, so a positive J favours parallel spins.", "The Curie–Weiss temperature is much rougher than an ordering temperature, and can have the wrong sign where couplings compete.", "A coupling's neighbours are the number of such pairs that an atom of its first site has, on average.", "An element's sites are numbered as they come in the structure.", "The remaining notes are on the crystal's structure and ground state.", "Without a U, r²SCAN can turn an insulating oxide or halide with moments into a metal.", "r²SCAN can give a metal moments that are too large, or that the real one lacks, and can choose the wrong order."], "caution": "Some of these results are doubtful; see the notes after them.", "values": {"curie_temperature_K": 86, "mean_field_temperature_K": 116, "curie_weiss_temperature_K": 116, "model_keeps_the_order": true, "magnon_bandwidth_meV": 58, "spin_wave_stiffness_meV_Å2": 144, "exchange_stiffness_pJ_per_m": 0.88, "mean_spins_with_what_they_induce_μB": {"Ru": 1.5}, "chief_couplings": [{"pair": "Ru–Ru", "distance_Å": 4.22, "neighbours": 1, "J_meV": 1.49}, {"pair": "Ru–Ru", "distance_Å": 5.12, "neighbours": 2, "J_meV": 4.48}, {"pair": "Ru–Ru", "distance_Å": 5.24, "neighbours": 4, "J_meV": 1.93}, {"pair": "Ru–Ru", "distance_Å": 5.63, "neighbours": 2, "J_meV": 1.09}, {"pair": "Ru–Ru", "distance_Å": 7.25, "neighbours": 1, "J_meV": 4.24}, {"pair": "Ru–Ru", "distance_Å": 7.4, "neighbours": 2, "J_meV": 3.1}]}, "structure": {"cell": {"a": 8.537, "b": 6.08, "c": 7.619, "beta": 93.55}, "sites": [["Ag", "2a", 0, 0, 0], ["Sr", "2c", 0, 0, 0.5], ["Ru", "4i", 0.3823, 0, 0.2357], ["O", "4i", 0.2587, 0, 0.0457], ["O", "4i", 0.2841, 0, 0.4315], ["O", "8j", 0.0068, 0.2552, 0.7625]], "relaxed_in": "r²SCAN", "starting_structure": "a calculated one from the Alexandria database"}, "ground_state": {"method": "r²SCAN", "program": "dft", "energy_above_hull_meV_per_atom": 103, "magnetic_order": "ferromagnetic"}, "notes_on_the_results": {"notes": ["An oxide or a halide without a gap is often a false metal, whose couplings can be far from the real crystal's.", "In this calculation it is a metal. The moments on O1 (0.19 μB), O2 (0.20 μB) and O3 (0.13 μB) count as induced, and not as spins. Induced moments are by Hirshfeld's partitioning.", "All of one atom's couplings add up to: Ru +29.9 meV. The model fades them out between 12 and 24 Å, and each sum is of the faded ones, though the chief couplings are given whole.", "In the model this order is stable against every small turn, so no spiral, canting or other order lies lower.", "The magnons are from linear spin-wave theory without anisotropy. Their stiffness is the geometric mean of three principal values that run from 96 to 240 meV Å². The higher magnons would be broadened by the electrons' spin flips.", "The response is on a k-mesh of 500 points, with a smearing of 0.1 eV.", "A metal's distant couplings converge slowly. In our test on 142 metals of up to 16 atoms, by the force theorem, a k-mesh 1.5 times as fine, with the couplings faded out by 36 Å, changed the mean-field temperature by a median 1%. It changed those stiffnesses and magnon speeds that we would give as values by a median 3%, and one in ten by over 14%, and it reversed the order's stability against small turns in 9 of the metals.", "The remaining notes are on the crystal's structure and ground state.", "The ground state leaves out spin–orbit coupling, which is strong on Ru, and can change or remove the moments, and with them the order and any gap."]}, "run_times": {"this_property": ["r²SCAN single point (12 atoms, 75 k-points, spin-polarised, light settings): 11 s on 4 vCPUs (AMD EPYC).", "r²SCAN single point with exchange couplings (12 atoms, 500 k-points, spin-polarised): 5.2 min on 16 vCPUs (Intel Xeon).", "UppASD, classical Heisenberg Monte Carlo temperature scan with the model's ground state and spin waves (2 spins and 578 couplings per cell, supercells of some thousands of spins): 2.8 min on 2 vCPUs (AMD EPYC).", "Together these used 89 vCPU-minutes."]}}